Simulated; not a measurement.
{"formula": "HfPdSn", "space_group": "F-43m", "property": "barrier to an atom's migration", "of": {"atom": "Hf", "mechanism": "interstitial", "path": "the easiest"}, "method": {"name": "HSE06 in a supercell, on paths from nudged elastic bands in the learned potential PET-MAD", "program": "The DFT code, with UPET 0.3.1 and ASE 3.30 for the paths", "known_error": "In our tests on 21 barriers of charged defects in insulators, nearly all of them vacancies, HSE06 missed the measured one by 0.16 eV on average and was too low in 17, where r²SCAN missed by 0.13 eV; none of those defects was neutral."}, "notes": ["The barrier is the least energy, above the lowest form of one isolated interstitial, at which the hops that were found join into an endless path. The energy to make the interstitial, its binding to other defects, and zero-point motion are left out.", "The supercell has 48 atoms and repeats every 11.0 Å, with the crystal's lattice held. The supercell is neutral, but its interstitial may pass charge to the crystal's bands, and a real one may be charged. The lattice is r²SCAN's, and HSE06's own could give another barrier.", "The potential's own figures, the hops' lengths and the size corrections come from structures that the learned potential PET-MAD relaxed and DFT didn't. The potential was trained on r²SCAN.", "Each energy has its own size correction, for the strain between the defect and its periodic copies, which the potential finds in a cell of 192 atoms.", "HSE06 samples the supercell's whole zone with a mesh of 8 k-points.", "For such a defect a potential can be much farther from DFT than for a simple ion in a salt.", "Fixed settings of the search for hops, unless a run says otherwise: BFGS relaxes the defect's forms to 0.015 eV/Å or for 150 steps, whichever comes first. Each hop is first relaxed halfway along, in up to 5 of the roomiest ways past the atoms in between. Only hops that may bear on a barrier, and a few more, get a band, by one of those ways. Another way gets one only if its middle lies below that band's top, so a lower way can be missed. A band starts with 5 to 9 images between its ends, and has springs of 1 eV/Å² and the improved tangent. FIRE moves it to 0.3 eV/Å or for 25 steps, and then, with its top image climbing and looser limits for the others, to 0.04 eV/Å or for 80 steps. A band that passes a resting place is split there. A top image that hasn't settled is then moved on its own, by BFGS. A hop is given up if its ends relax to other places, if over 0.12 eV/Å is left on its top image, or if an atom jumps over 2.2 Å between images. In a larger cell BFGS relaxes each form and saddle to 0.01 eV/Å or for 110 steps, with a saddle kept from moving along its unstable mode, or along its band if none is found. It counts as lost there if its fastest atom's distance to one of its 4 nearest neighbours changes by over 0.3 Å. Any band still running 120 minutes into the search is stopped, and so is any relaxation at 180 minutes.", "Fixed settings of the denser bands in PET-MAD: up to 12 hops that still have no saddle, and may decide the easiest path or the barrier that was asked for, get such bands from two starts, and keep the lower. Those have 7 to 35 images between their ends, whatever number the run has set, and springs of 5 eV/Å². FIRE moves them whole for up to 250 steps, and only then do their top images climb, by BFGS. They are given up 220 minutes into the search, and in this potential the search's other two limits on time are 180 minutes longer than usual.", "Fixed settings of DFT's correction of a hop: it takes up to 10 quasi-Newton steps, which start from the potential's force constants and move no atom over 0.2 Å. They end once the next is predicted to change the energy by under 0.02 eV, or 0.06 after the last that is allowed, and that change is added. A saddle whose first forces reach 0.15 eV/Å (rms) is also tested by a step off it, if any step is left. HSE06 takes its own such steps after the semilocal functional's, from that one's geometry and force constants wherever it has settled the cell.", "The values leave out spin–orbit coupling.", "The remaining notes are on the crystal's structure and ground state.", "In an intermetallic compound, boride, carbide or silicide of a transition metal, the gap in r²SCAN can be too wide as well as too narrow."], "caution": "Some of these results are doubtful; see the notes after them.", "structure": {"cell": {"a": 6.323}, "sites": [["Hf", "4a", 0, 0, 0], ["Pd", "4c", 0.25, 0.25, 0.25], ["Sn", "4b", 0.5, 0.5, 0.5]], "relaxed_in": "r²SCAN", "starting_structure": "a measured one from the Crystallography Open Database"}, "values": {"barrier_eV": 2.43, "path_crosses_the_crystal": "in all three directions", "hops_calculated_in_DFT": [{"between": "two like interstitial sites", "atoms_move_in_step": false, "atoms_move_by_Å": [2.74, 2.74], "saddle_above_the_lowest_form_eV": 2.43}], "neighbours_of_the_atom_that_moves_fastest_at_the_saddle": {"at_the_limiting_saddle": "3 Pd at 2.76 to 2.81 Å and 3 Sn at 2.77 to 2.84 Å", "nearest_other_atom_there": "Hf at 3.15 Å", "nearest_Pd_there_had_they_not_moved": "2.72 to 2.76 Å", "nearest_Pd_when_it_is_on_its_lattice_site": "4 at 2.74 Å"}, "size_correction_in_the_barrier_eV": -0.01, "by_the_learned_potential_alone": {"barrier_eV": 2.36, "energies_along_the_limiting_hop_without_size_correction_eV": [0.0, 0.66, 1.6, 2.16, 2.37, 2.22, 2.36, 2.21, 1.69, 0.66, 0.0]}}, "ground_state": {"method": "r²SCAN", "program": "dft", "energy_above_hull_meV_per_atom": 0, "magnetic_order": "none"}, "notes_on_the_results": {"notes": ["As the potential relaxes it, without DFT, the interstitial is at (0.25, 0.25, 0.75), with 4 Sn at 2.80 Å, 4 Hf at 2.91 Å and 6 Pd at 3.15 Å.", "In the potential, and before any correction for the cell's size, the limiting hop has a resting place on the way, 0.15 eV below the saddle.", "For comparison, r²SCAN by the DFT code puts the limiting saddle 2.37 eV above the same form of the interstitial, with the same correction for the cell's size, where HSE06 has 2.43.", "With the interstitial at rest the supercell has a filled level that doesn't lie clearly below the crystal's conduction band, so the interstitial itself may be charged. A band's carriers are described poorly by so few k-points, which can shift the barrier.", "The supercell's net moment is 3.2 μB with the interstitial at rest, and 3.0 at the saddle, where the moving Hf has 0.6. Each was started from one pattern of spins, and other states of the spins or orbitals, which weren't searched, could shift the barrier.", "On the interstitial and the saddle as r²SCAN had relaxed them, HSE06 found forces of 0.03 and 0.07 eV/Å (rms), for which the change from relaxing, under 0.02 eV, was only estimated.", "In the supercell the potential has 2.37 eV for the saddle that limits its own easiest path, and on the same structures, with no atom moved, a second potential, PET-OMat, has 2.06 eV.", "The search follows a limited number of forms and hops, and can miss a lower path. Of 2 candidate hops, 1 was followed to a saddle. The search dropped 1 of the 2 beforehand, for lying over about 5 eV halfway or for sliding to another resting place."]}, "run_times": {"this_property": ["HSE06 single point (3 atoms, 5×5×5 k-mesh): 10 s on 16 vCPUs (AMD EPYC).", "HSE06 single point, 2 runs (49 atoms, 2×2×2 k-mesh, spin-polarised): 2.0 to 3.5 min each on 32 vCPUs (AMD EPYC).", "r²SCAN single point, 3 runs: from 4 s (3 atoms, 5×5×5 k-mesh) to 72 s (49 atoms, 2×2×2 k-mesh, spin-polarised) on 4 vCPUs (AMD EPYC), summing to 2.4 min.", "r²SCAN single point, 4 runs (49 atoms, 2×2×2 k-mesh, spin-polarised): 43 to 69 s each on 16 vCPUs (AMD EPYC), summing to 3.5 min.", "The learned potential PET-MAD, relaxations and nudged elastic bands for an interstitial's hops, then single points of the smaller cell in PET-OMat (49 atoms, at least 1 path, minima and saddles relaxed again with 193 atoms): 9.5 min on 16 vCPUs (AMD EPYC).", "The learned potential PET-MAD, finite-difference Hessian to precondition DFT's steps, 2 runs (49 atoms): 38 to 41 s each on 4 vCPUs (AMD EPYC).", "Together these used 6.7 vCPU-hours."]}}